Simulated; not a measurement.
{"material": "amorphous Ta₀.₈Sc₀.₂O₁.₉₇N₀.₂₂ on 4H-SiC", "family": "amorphous insulators on GaN and silicon carbide", "design": {"channel": "4H-SiC", "host": "Ta", "guest": "Sc", "share": 0.2, "nitrogen": 0.1}, "what": "one cell of amorphous Ta₀.₈Sc₀.₂O₁.₉₇N₀.₂₂", "formula": "Sc6Ta25N7O61", "method": "Quenched from the melt with the learned potential PET-MAD, which also gave the vibrations, and relaxed with its cell in r²SCAN (our DFT code). The gap with vibrations is from one snapshot, so its difference from the gap at rest is noisy. A gap is at Γ. It passes over one filled level for every 20 anions, and up to as many empty ones that are spread over fewer than ten atoms. The optical permittivity is from r²SCAN in VASP.", "check_against_measurements": {"summary": "Barriers for holes were compared with 18 photoemission values from three groups, mostly of simple oxides on GaN. A change of insulator within one group's values was 0.63 eV off, against 1.03 eV for predicting no change, but among the metal oxides alone it was hardly better than predicting no change. Barriers for electrons failed the same check (1.6 eV off, no better than no change), and oxynitrides, the interface's own dipole and the other properties are unchecked.", "properties": {"barrier for holes": {"bar": "missed, with an error in a change of 0.63 eV, where 0.5 was allowed and predicting no change gives 1.03", "least_change_taken_as_resolved": "0.65 eV"}}, "failed": {"barrier for electrons": "an error in a change of 1.63 eV, against a bar of 0.50 and 1.60 for predicting no change"}}, "known_limit": "Against 12 measured cases on GaN and SiC, ten of this method's conduction edges were within about 0.8 eV, as often high as low. MgO's was about 3 eV too low, and that of an oxide of Al and Ti 1.5 eV too high. So a change in the barrier for electrons between insulators was no better than predicting none.", "caveats": ["By our own rule, a cell is partly crystallised if its cations' strongest Bragg peak is over half a perfect crystal's. Glassy ones have 0.15 to 0.4 of it, and some lie between.", "The hybrid's gaps of these glasses can miss those of real films by about 2 eV either way. Silica's is 9.9 eV against a measured 8.9 (Afanas'ev and Stesmans, 2000), and MgO's barriers on GaN are 2.3 eV for holes and 0.1 for electrons, against a measured 1.2 and 2.8 (Supardan and colleagues, 2019)."], "quench_ps": 13.8, "partly_crystallised": false, "density_g_cm3": 7.055, "optical_permittivity_zz": 4.511, "gap_ev": {"r2scan": 3.358, "hse06": 4.314, "dielectric_dependent_pbe0": 4.832, "dielectric_dependent_pbe0_with_vibrations": 4.555}, "cations": {"Sc": {"anions_around": 6.0, "median_bond_angstrom": 2.134}, "Ta": {"anions_around": 5.64, "median_bond_angstrom": 1.97}}, "largest_force_left_ev_angstrom": 0.02, "structure_from_learned_potential": {"lattice_angstrom": [[11.146, 0.0, 0.0], [0.0, 11.146, 0.0], [0.0, 0.0, 11.146]], "sites_fractional": [["O", 0.6483, 0.8884, 0.9602], ["Ta", 0.5082, 0.3069, 0.92], ["Ta", 0.5533, 0.3109, 0.4602], ["Ta", 0.0534, 0.2692, 0.2261], ["O", 0.3024, 0.267, 0.9672], ["O", 0.15, 0.1868, 0.6814], ["O", 0.2229, 0.7339, 0.9383], ["Ta", 0.8192, 0.8499, 0.9477], ["Sc", 0.4541, 0.496, 0.6445], ["O", 0.1854, 0.9919, 0.2517], ["O", 0.3608, 0.942, 0.9477], ["O", 0.6148, 0.8493, 0.3925], ["Ta", 0.1746, 0.2397, 0.8397], ["Ta", 0.3194, 0.086, 0.2953], ["O", 0.891, 0.1287, 0.7983], ["O", 0.8126, 0.4787, 0.7571], ["O", 0.0741, 0.6632, 0.577], ["O", 0.8126, 0.2439, 0.0426], ["Ta", 0.8461, 0.0492, 0.6563], ["N", 0.2241, 0.0765, 0.4784], ["Ta", 0.1821, 0.9746, 0.6163], ["Sc", 0.7157, 0.2336, 0.1994], ["O", 0.5535, 0.6559, 0.2283], ["O", 0.1329, 0.0795, 0.8997], ["N", 0.3288, 0.0548, 0.7027], ["O", 0.0161, 0.414, 0.6008], ["O", 0.4868, 0.193, 0.5987], ["O", 0.3215, 0.7824, 0.1945], ["O", 0.2809, 0.5769, 0.601], ["Ta", 0.9329, 0.3298, 0.4744], ["N", 0.4387, 0.4361, 0.4534], ["O", 0.0877, 0.3122, 0.3996], ["Ta", 0.3499, 0.613, 0.9372], ["O", 0.5391, 0.8986, 0.7211], ["O", 0.0045, 0.9575, 0.6209], ["O", 0.7948, 0.7734, 0.0991], ["O", 0.4159, 0.0897, 0.1603], ["Ta", 0.267, 0.3858, 0.0923], ["O", 0.0693, 0.6007, 0.792], ["O", 0.6323, 0.3927, 0.5865], ["N", 0.2039, 0.5163, 0.9963], ["O", 0.4472, 0.3614, 0.774], ["Ta", 0.7533, 0.5335, 0.6147], ["O", 0.3613, 0.4502, 0.2254], ["O", 0.1121, 0.905, 0.0551], ["O", 0.3879, 0.2219, 0.4025], ["Sc", 0.9834, 0.77, 0.7083], ["O", 0.8824, 0.9958, 0.9934], ["O", 0.8873, 0.2797, 0.3042], ["Sc", 0.5442, 0.4617, 0.1853], ["O", 0.6825, 0.0765, 0.6671], ["N", 0.5292, 0.1349, 0.8839], ["Ta", 0.0627, 0.6219, 0.9777], ["O", 0.6513, 0.3914, 0.894], ["O", 0.8173, 0.8887, 0.7594], ["O", 0.4759, 0.703, 0.9979], ["O", 0.1169, 0.7711, 0.3545], ["O", 0.8211, 0.6894, 0.633], ["O", 0.8147, 0.9866, 0.482], ["Ta", 0.7594, 0.5228, 0.9251], ["O", 0.6025, 0.6146, 0.6417], ["O", 0.828, 0.4657, 0.4735], ["O", 0.8822, 0.2006, 0.5614], ["O", 0.4263, 0.4588, 0.0133], ["O", 0.2447, 0.8387, 0.5495], ["Ta", 0.6931, 0.001, 0.3734], ["Ta", 0.1644, 0.8265, 0.2015], ["Ta", 0.2019, 0.9193, 0.9164], ["Ta", 0.4708, 0.7954, 0.3092], ["N", 0.2322, 0.2595, 0.2356], ["Sc", 0.5059, 0.0, 0.0288], ["O", 0.5701, 0.2967, 0.0992], ["O", 0.254, 0.3517, 0.5543], ["Ta", 0.9302, 0.159, 0.9683], ["O", 0.4091, 0.9523, 0.3532], ["Ta", 0.281, 0.3878, 0.3803], ["O", 0.1464, 0.8654, 0.7643], ["Ta", 0.5098, 0.0632, 0.7264], ["O", 0.7398, 0.0529, 0.2222], ["O", 0.0818, 0.4016, 0.1359], ["Ta", 0.1382, 0.507, 0.6685], ["N", 0.711, 0.6819, 0.8896], ["O", 0.9653, 0.7626, 0.9004], ["O", 0.6354, 0.3612, 0.314], ["O", 0.3992, 0.6004, 0.786], ["O", 0.0704, 0.6935, 0.1286], ["O", 0.2059, 0.4007, 0.7797], ["Ta", 0.212, 0.6859, 0.4704], ["O", 0.6736, 0.5457, 0.079], ["O", 0.5498, 0.8677, 0.159], ["O", 0.919, 0.529, 0.9857], ["Ta", 0.6259, 0.7286, 0.0777], ["Ta", 0.3084, 0.1878, 0.5768], ["Sc", 0.6643, 0.7723, 0.727], ["O", 0.1936, 0.5319, 0.3831], ["O", 0.0325, 0.291, 0.9055], ["O", 0.0258, 0.1473, 0.1155], ["O", 0.3799, 0.7016, 0.4151], ["O", 0.619, 0.1443, 0.4064]]}, "structure_after_r2scan": {"lattice_angstrom": [[11.068, 0.127, 0.015], [0.127, 11.029, -0.028], [0.015, -0.028, 11.315]], "sites_fractional": [["O", 0.6441, 0.8867, 0.9578], ["Ta", 0.5102, 0.3055, 0.9211], ["Ta", 0.5539, 0.3082, 0.4598], ["Ta", 0.0531, 0.2692, 0.2237], ["O", 0.3015, 0.2662, 0.9678], ["O", 0.1468, 0.1875, 0.682], ["O", 0.2205, 0.7329, 0.9384], ["Ta", 0.8172, 0.854, 0.9462], ["Sc", 0.4561, 0.4939, 0.646], ["O", 0.1824, 0.9948, 0.2562], ["O", 0.3554, 0.9432, 0.9454], ["O", 0.6201, 0.8409, 0.3871], ["Ta", 0.1758, 0.2415, 0.8384], ["Ta", 0.3185, 0.0866, 0.2947], ["O", 0.888, 0.1331, 0.7981], ["O", 0.8127, 0.4702, 0.7575], ["O", 0.0767, 0.6674, 0.5789], ["O", 0.8166, 0.2519, 0.0428], ["Ta", 0.8472, 0.0545, 0.6566], ["N", 0.2209, 0.0766, 0.4821], ["Ta", 0.1815, 0.9788, 0.6215], ["Sc", 0.7198, 0.2305, 0.198], ["O", 0.5545, 0.6514, 0.2241], ["O", 0.1247, 0.0813, 0.8986], ["N", 0.3279, 0.0594, 0.7002], ["O", 0.0128, 0.4208, 0.5965], ["O", 0.4828, 0.1955, 0.5977], ["O", 0.3199, 0.7799, 0.1954], ["O", 0.2841, 0.5791, 0.6012], ["Ta", 0.9336, 0.3313, 0.4719], ["N", 0.4349, 0.4332, 0.4558], ["O", 0.0889, 0.3188, 0.395], ["Ta", 0.3516, 0.6117, 0.9377], ["O", 0.5397, 0.9006, 0.7197], ["O", 0.0027, 0.9595, 0.6237], ["O", 0.7944, 0.7744, 0.0954], ["O", 0.4127, 0.0868, 0.1603], ["Ta", 0.2669, 0.3842, 0.094], ["O", 0.0698, 0.5996, 0.7919], ["O", 0.6319, 0.3901, 0.5843], ["N", 0.2057, 0.5157, 0.9966], ["O", 0.4494, 0.3586, 0.7766], ["Ta", 0.7552, 0.5303, 0.6175], ["O", 0.3609, 0.448, 0.2258], ["O", 0.112, 0.9091, 0.06], ["O", 0.3832, 0.2203, 0.4029], ["Sc", 0.9852, 0.7691, 0.7123], ["O", 0.8782, 0.0007, 0.9908], ["O", 0.8885, 0.2782, 0.3048], ["Sc", 0.5449, 0.4588, 0.1829], ["O", 0.6808, 0.0827, 0.6655], ["N", 0.5278, 0.1308, 0.8845], ["Ta", 0.0624, 0.6233, 0.9789], ["O", 0.6532, 0.386, 0.8936], ["O", 0.817, 0.8901, 0.7625], ["O", 0.4772, 0.7038, 0.9947], ["O", 0.1194, 0.7761, 0.3585], ["O", 0.8229, 0.6855, 0.6385], ["O", 0.8125, 0.9845, 0.4862], ["Ta", 0.7627, 0.5174, 0.9239], ["O", 0.6027, 0.613, 0.6453], ["O", 0.8232, 0.4653, 0.4715], ["O", 0.8854, 0.2017, 0.5608], ["O", 0.4274, 0.4569, 0.0157], ["O", 0.2508, 0.8407, 0.5565], ["Ta", 0.6959, 0.9952, 0.3734], ["Ta", 0.162, 0.8272, 0.2046], ["Ta", 0.1962, 0.9176, 0.919], ["Ta", 0.4741, 0.793, 0.3072], ["N", 0.2322, 0.2588, 0.2335], ["Sc", 0.5009, 0.9973, 0.0271], ["O", 0.5725, 0.291, 0.0978], ["O", 0.2446, 0.3576, 0.553], ["Ta", 0.9333, 0.1629, 0.9653], ["O", 0.4122, 0.9522, 0.3529], ["Ta", 0.2777, 0.3893, 0.3786], ["O", 0.1466, 0.8669, 0.7653], ["Ta", 0.5117, 0.0666, 0.7257], ["O", 0.7483, 0.0509, 0.2272], ["O", 0.0808, 0.4027, 0.1356], ["Ta", 0.1393, 0.5078, 0.6645], ["N", 0.7153, 0.6788, 0.8884], ["O", 0.9687, 0.7676, 0.9027], ["O", 0.6324, 0.3569, 0.3124], ["O", 0.3986, 0.5969, 0.7883], ["O", 0.0704, 0.6939, 0.1292], ["O", 0.2079, 0.3997, 0.7772], ["Ta", 0.2168, 0.6922, 0.4737], ["O", 0.6759, 0.5416, 0.0753], ["O", 0.5487, 0.8657, 0.1574], ["O", 0.9218, 0.5283, 0.9851], ["Ta", 0.628, 0.7248, 0.0749], ["Ta", 0.3037, 0.1913, 0.5747], ["Sc", 0.6655, 0.7704, 0.7294], ["O", 0.1951, 0.5377, 0.3835], ["O", 0.0324, 0.2966, 0.904], ["O", 0.0269, 0.1491, 0.1115], ["O", 0.3845, 0.7018, 0.415], ["O", 0.6129, 0.1368, 0.4071]]}, "run_times": ["r²SCAN and HSE06 on the channel's crystal in our DFT code (8 atoms): 8 s on 16 vCPUs (Intel Xeon).", "melt, quench and vibrations of the glass with PET-MAD, 6 runs (99 atoms): 688 to 2,111 s each on 4 vCPUs (AMD EPYC, Intel Xeon).", "r²SCAN relaxation of the glass in our DFT code, 6 runs (99 atoms): 263 to 852 s each on 16 vCPUs (Intel Xeon).", "levels of the glass in our DFT code, once with HSE06 and twice with dielectric-dependent PBE0, 6 runs (99 atoms): 327 to 573 s each on 16 vCPUs (Intel Xeon).", "melt and quench of the insulator on the channel with PET-MAD, 10 runs (275 atoms): 857 to 1,807 s each on 16 vCPUs (AMD EPYC, Intel Xeon).", "r²SCAN relaxation of the stack in our DFT code, 10 runs (371 atoms): 196 to 409 s each on 16 vCPUs (Intel Xeon)."]}